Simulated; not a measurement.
{"formula": "Ti3In2Ga", "space_group": "Cmmm", "property": "orbital make-up of the electronic states", "method": {"name": "r²SCAN, with Löwdin's projections of the states", "program": "our DFT code", "known_error": "In our tests on 61 crystals, our DFT code and VASP agreed within 0.05 eV on a centre and 1 point on a share nine times in ten, but another choice of orbitals often changes a share by 10 to 60% of itself, and typically moves a centre by 0.1 eV, or by 0.3 for an early metal's d and 0.7 for a metal's p."}, "notes": ["Our DFT code projects the states on free atoms' orbitals, made orthogonal by Löwdin's method, and our own script averages over energy, so counts and shares are approximate.", "A shell's centre is the mean energy of the middle 80% of its filled states, over all its element's atoms, and its marks are the means around their 10% and 90% points. Its count includes its share of the bonds, so a formally empty shell has one too.", "Energies are from the Fermi level, and states are counted down to −17 eV. A shell may have gaps between its marks, so its centre is a mean and needn't be a level. Weight in a distant band can pull a mark far out, and the centre too.", "Densities of states are of both spins, and are converged to about 5%, except beside narrow peaks and in dips. Those at the Fermi level are averaged over about 0.1 eV, so beside a steep edge they take in its tail.", "The rest of the states lies in shells that aren't named, such as most elements' outer s, or in no orbital, as between the atoms. Most metals' empty p shells aren't projected on, so their neighbours' counts and shares take in part of that weight.", "These states are calculated without spin–orbit coupling, which would split In 5p.", "The remaining notes are on the crystal's structure and ground state.", "r²SCAN can give a metal moments that are too large, or that the real one lacks, and can choose the wrong order."], "values": {"filled_shells": {"Ti 3d": {"electrons_per_atom": 2.9, "centre_eV": -1.33, "lower_mark_eV": -3.9, "upper_mark_eV": -0.3}, "In 5s": {"electrons_per_atom": 1.1, "centre_eV": -6.36, "lower_mark_eV": -9.1, "upper_mark_eV": -2.9}, "In 5p": {"electrons_per_atom": 2.4, "centre_eV": -3.22, "lower_mark_eV": -7.5, "upper_mark_eV": -1.0}, "Ga 4s": {"electrons_per_atom": 1.1, "centre_eV": -6.78, "lower_mark_eV": -9.3, "upper_mark_eV": -3.1}, "Ga 4p": {"electrons_per_atom": 2.5, "centre_eV": -3.09, "lower_mark_eV": -7.1, "upper_mark_eV": -1.1}}, "states_at_the_fermi_level_per_eV_per_atom": 0.52, "mean_states_per_eV_per_atom_in_ranges_from_the_fermi_level": {"−1.5 to 0 eV": 0.76, "−0.3 to 0 eV": 0.71, "0 to 0.3 eV": 0.5, "0 to 1.5 eV": 0.76}, "shares_at_the_fermi_level_percent": {"Ti 3d": 81, "In 5p": 9, "Ga 4p": 4, "the rest": 5}, "states_at_the_fermi_level_per_eV_per_atom_of_its_element": {"Ti 3d": 0.85, "In 5s": 0.007, "In 5p": 0.14, "Ga 4s": 0.01, "Ga 4p": 0.14}}, "structure": {"cell": {"a": 4.127, "b": 12.311, "c": 4.23}, "sites": [["Ti", "2a", 0, 0, 0], ["Ti", "4i", 0, 0.337, 0], ["In", "4j", 0, 0.1633, 0.5], ["Ga", "2c", 0.5, 0, 0.5]], "relaxed_in": "r²SCAN", "starting_structure": "a calculated one from the Alexandria database"}, "ground_state": {"method": "r²SCAN", "program": "our DFT code", "energy_above_hull_meV_per_atom": 47, "magnetic_order": "antiferromagnetic"}, "notes_on_the_results": {"notes": ["Within 1.5 eV of the Fermi level the density of states, per eV and atom and averaged over about 0.1 eV, is highest (1.33) at the upper end of that range. Within 1.5 eV of the Fermi level it is lowest (0.50) at +0.10 eV."]}, "run_times": {"this_property": ["Our DFT code, r²SCAN single point with density of states (12 atoms, 405 k-points, 2,312-point k-mesh for the density of states, spin-polarised): 72 s on 16 vCPUs (AMD EPYC)."]}}